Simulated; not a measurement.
{"material": "amorphous Zr₆₉Hf₂₅La₆ oxynitride with 21% N", "family": "amorphous high-κ oxides", "design": {"base": "Zr", "second": "La", "second_percent": 6, "third": "Hf", "third_percent": 25, "fourth": null, "fourth_percent": 0, "nitrogen": 21}, "nominal_atomic_percent": {"Hf": 8.98, "La": 2.16, "N": 13.45, "O": 50.61, "Zr": 24.8}, "method": "One cell of this glass, which learned potentials quenched from the melt and DFT then relaxed. One cell's values scatter about the glass's. Springs kept the hot anions from pairing. So fast a quench leaves more disorder than a real glass has, and the composition may really crystallise or unmix. VASP then calculated the cells in r²SCAN+rVV10 at one k-point, without spin. A cell counts as relaxed if no force is over 0.15 eV/Å. A learned potential proposes how the ions follow a strain or a field, and directions in which it slides are pinned. That can leave one cell's modulus a fifth too high. The moduli are Voigt's averages, an upper bound. Neighbours are counted within 1.32 times the cation's usual distance to its three nearest anions, and their means are over the cations. The mean bond length averages each kind of bond's median. The formation energy is from the elements' crystals and molecules, whose runs had their own cutoff and k-meshes, with no correction. The electrons' responses are plain r²SCAN's. The spectrum is of independent electrons on a finer mesh, with the empty bands raised by HSE06's shift. Tauc's line is fitted where α is 30,000 to 200,000 per cm, and no gap is given where it ends well below the cells' lowest transitions. The index is at 633 nm, from ε∞ in a finite field, with that spectrum's dispersion.", "check_against_measurements": {"summary": "Against measurements on dense films and bulk glasses of oxides and oxynitrides, this method's mean error, and its root-mean-square error in a change, were: density 1% low and 5% (45 cases); Young's modulus 18% low and 21% (29 cases); index 1% high and 3% (34 cases); dielectric constant κ 3% low and 37% (76 cases); Tauc gap 13% low and 23% (31 cases, and 1 with no value). Over amorphous materials of all sorts, they were 1% high and 2% for 50 bond lengths, and 1% high and 13% for 53 coordination numbers. No formation energy or thermal conductivity was compared.", "properties": {"density": {"bar": "met", "least_change_taken_as_resolved": "12%"}, "Young's modulus": {"bar": "missed, with an error in a change of 21% (23% among films), against a bar of 11% and 64% for predicting no change", "least_change_taken_as_resolved": "26%"}, "refractive index": {"bar": "missed, with an error in a change of 4.1% among films, against a bar of 3.5% and 19% for predicting no change", "least_change_taken_as_resolved": "7%"}, "dielectric constant κ": {"bar": "missed, with an error in a change of 37% (45% among films), against a bar of 15% and 90% for predicting no change", "least_change_taken_as_resolved": "57%"}, "Tauc gap": {"bar": "missed, with an error in a change of 23%, against a bar of 9% and 39% for predicting no change", "least_change_taken_as_resolved": "26%"}, "mean bond length": {"bar": "missed, with an error in a change of 2.7% among films, against a bar of 2% and 22% for predicting no change", "least_change_taken_as_resolved": "4%"}, "mean coordination number": {"bar": "missed, with an error in a change of 13% (15% among films), against a bar of 10% and 69% for predicting no change", "least_change_taken_as_resolved": "17%"}}}, "known_limit": "In the comparison with measurements, five of nine films with much La or Zr had a calculated κ of 1.6 to 1.8 times the measured one, though two of LaLuO₃ had a third too little. So a rise in κ that comes from adding either may not be real.", "atoms_in_the_cell": {"Hf": 8, "La": 3, "N": 13, "O": 51, "Zr": 25}, "density_g_per_cm3": 6.469, "youngs_modulus_gpa": 136.1, "mean_coordination": 6.222, "mean_bond_length_angstrom": 2.173, "formation_energy_ev_per_atom": -3.242, "static_dielectric_constant": 23.291, "refractive_index": 2.316, "tauc_gap_ev": 3.508, "bulk_modulus_gpa": 132.657, "shear_modulus_gpa": 51.203, "electronic_dielectric_constant": 5.1, "hse06_gap_between_levels_at_gamma_ev": 3.867, "failures": [], "structure_from_the_learned_potential": {"cubic_cell_side_angstrom": 10.953, "positions_angstrom": {"Hf": [[0.714, 2.181, 9.264], [3.2, 1.987, 7.168], [7.96, 5.813, 6.53], [5.701, 9.141, 2.883], [1.033, 0.686, 1.945], [3.815, 0.906, 3.756], [3.552, 9.525, 0.813], [9.228, 0.138, 3.634]], "La": [[1.553, 8.475, 3.698], [8.406, 2.132, 6.901], [5.427, 6.995, 9.613]], "N": [[1.563, 8.582, 8.293], [7.014, 3.878, 5.793], [1.971, 1.739, 3.731], [0.569, 4.821, 2.088], [1.052, 2.058, 6.946], [4.825, 8.918, 7.626], [10.418, 1.811, 2.807], [9.315, 7.035, 7.537], [0.11, 3.962, 10.111], [8.284, 2.717, 0.698], [0.306, 7.211, 10.356], [1.029, 5.888, 7.679], [5.353, 2.882, 0.137]], "O": [[10.812, 10.177, 2.783], [5.03, 9.498, 4.772], [6.381, 4.201, 2.543], [4.461, 2.519, 2.891], [10.07, 9.583, 7.875], [4.57, 1.286, 5.577], [2.948, 7.591, 5.394], [9.664, 3.604, 4.796], [9.053, 4.325, 7.58], [5.209, 0.133, 2.367], [2.631, 10.862, 6.802], [3.404, 8.245, 10.183], [2.752, 2.443, 9.192], [10.853, 1.372, 0.145], [0.575, 6.656, 5.132], [7.365, 10.688, 6.829], [9.351, 10.145, 10.598], [6.453, 5.665, 7.898], [4.0, 7.981, 2.428], [3.942, 6.129, 7.241], [7.339, 8.587, 9.383], [1.495, 9.866, 0.506], [8.957, 4.86, 2.174], [2.067, 2.578, 1.098], [8.659, 7.74, 1.229], [5.935, 6.006, 0.683], [5.66, 8.939, 0.753], [3.478, 5.414, 9.848], [4.051, 10.875, 10.426], [9.993, 0.759, 5.461], [9.882, 1.425, 8.593], [5.043, 2.958, 8.101], [7.701, 9.819, 2.52], [1.233, 0.078, 9.043], [3.356, 3.773, 6.159], [3.104, 5.518, 3.794], [7.595, 1.726, 3.536], [1.192, 4.201, 4.682], [7.346, 1.695, 8.919], [10.485, 7.219, 2.858], [8.791, 5.626, 10.501], [0.68, 9.378, 5.611], [8.617, 6.032, 4.543], [2.731, 10.411, 2.612], [4.556, 0.565, 8.08], [3.663, 4.775, 1.552], [7.044, 7.743, 6.238], [6.887, 0.424, 0.176], [6.561, 7.371, 3.165], [8.964, 9.271, 4.673], [5.343, 5.843, 4.927]], "Zr": [[5.525, 1.427, 9.659], [10.241, 6.361, 0.943], [2.371, 3.809, 2.855], [3.457, 3.668, 10.815], [6.204, 1.904, 1.821], [2.352, 5.617, 5.88], [0.254, 9.382, 9.915], [10.379, 3.209, 1.19], [8.139, 8.843, 7.554], [0.576, 10.888, 6.983], [0.2, 7.781, 6.883], [4.856, 7.549, 6.007], [7.634, 9.263, 0.359], [5.242, 4.406, 6.783], [3.259, 9.855, 8.61], [8.557, 7.861, 3.406], [4.879, 5.936, 2.792], [0.38, 2.314, 4.887], [7.78, 3.763, 3.972], [5.435, 10.576, 6.495], [8.739, 1.198, 10.331], [10.571, 5.318, 3.898], [10.163, 5.353, 8.838], [2.024, 6.747, 9.262], [7.418, 4.641, 0.725]]}}, "structure_relaxed_by_dft": {"cubic_cell_side_angstrom": 10.956, "positions_angstrom": {"Hf": [[0.722, 2.177, 9.274], [3.2, 1.994, 7.163], [7.966, 5.81, 6.527], [5.71, 9.139, 2.884], [1.026, 0.677, 1.942], [3.804, 0.912, 3.754], [3.563, 9.53, 0.815], [9.239, 0.132, 3.644]], "La": [[1.565, 8.471, 3.689], [8.402, 2.122, 6.905], [5.433, 7.003, 9.62]], "N": [[1.565, 8.591, 8.303], [7.029, 3.879, 5.789], [1.968, 1.755, 3.721], [0.572, 4.816, 2.091], [1.059, 2.058, 6.95], [4.846, 8.934, 7.634], [10.407, 1.799, 2.806], [9.32, 7.042, 7.529], [0.114, 3.959, 10.112], [8.285, 2.716, 0.694], [0.325, 7.224, 10.374], [1.021, 5.898, 7.676], [5.363, 2.894, 0.134]], "O": [[10.821, 10.17, 2.792], [5.04, 9.496, 4.779], [6.383, 4.221, 2.548], [4.477, 2.512, 2.888], [10.076, 9.571, 7.888], [4.558, 1.296, 5.577], [2.953, 7.598, 5.402], [9.67, 3.606, 4.8], [9.049, 4.324, 7.591], [5.196, 0.118, 2.362], [2.63, 10.872, 6.806], [3.421, 8.258, 10.18], [2.764, 2.438, 9.188], [10.856, 1.384, 0.148], [0.584, 6.666, 5.129], [7.373, 10.696, 6.81], [9.354, 10.157, 10.611], [6.443, 5.681, 7.878], [3.992, 8.004, 2.432], [3.935, 6.134, 7.258], [7.366, 8.58, 9.39], [1.502, 9.867, 0.504], [8.975, 4.854, 2.163], [2.051, 2.577, 1.093], [8.643, 7.73, 1.242], [5.928, 6.02, 0.69], [5.673, 8.938, 0.759], [3.481, 5.42, 9.866], [4.062, 10.889, 10.432], [9.999, 0.758, 5.469], [9.896, 1.423, 8.586], [5.055, 2.954, 8.09], [7.708, 9.811, 2.545], [1.237, 0.072, 9.054], [3.354, 3.776, 6.152], [3.083, 5.54, 3.777], [7.597, 1.718, 3.522], [1.192, 4.207, 4.692], [7.347, 1.668, 8.914], [10.493, 7.222, 2.859], [8.804, 5.613, 10.509], [0.69, 9.388, 5.61], [8.617, 6.016, 4.535], [2.72, 10.433, 2.603], [4.55, 0.569, 8.073], [3.678, 4.766, 1.557], [7.055, 7.727, 6.228], [6.895, 0.423, 0.192], [6.551, 7.364, 3.191], [8.972, 9.259, 4.703], [5.308, 5.832, 4.939]], "Zr": [[5.519, 1.436, 9.654], [10.236, 6.369, 0.944], [2.365, 3.822, 2.853], [3.444, 3.672, 10.822], [6.208, 1.879, 1.819], [2.357, 5.625, 5.879], [0.242, 9.38, 9.931], [10.369, 3.208, 1.195], [8.135, 8.854, 7.541], [0.565, 10.885, 6.993], [0.202, 7.786, 6.873], [4.861, 7.558, 6.028], [7.642, 9.26, 0.353], [5.244, 4.404, 6.768], [3.256, 9.877, 8.621], [8.555, 7.862, 3.419], [4.881, 5.935, 2.793], [0.384, 2.322, 4.905], [7.786, 3.764, 3.963], [5.435, 10.594, 6.488], [8.742, 1.197, 10.322], [10.581, 5.327, 3.9], [10.156, 5.35, 8.839], [2.032, 6.752, 9.256], [7.398, 4.641, 0.724]]}}, "run_times": ["melt and quench on the learned potential PET-MAD-S 1.6 (with VASP's single points, to correct its pressure), 6 runs (100 to 103 atoms): 6,902 to 14,412 s each on 4 vCPUs (AMD EPYC).", "r²SCAN+rVV10 relaxation in VASP, 6 runs (100 to 103 atoms): 672 to 1,549 s each on 16 vCPUs (AMD EPYC, Intel Xeon).", "r²SCAN response to a field in VASP, 4 runs (100 to 103 atoms): 2,494 to 3,194 s each on 16 vCPUs (AMD EPYC, Intel Xeon).", "r²SCAN+rVV10 force constants in VASP, 4 runs (100 to 103 atoms): 674 to 1,577 s each on 16 vCPUs (AMD EPYC, Intel Xeon).", "r²SCAN+rVV10 elastic constants in VASP, 6 runs (100 to 103 atoms): 1,138 to 3,465 s each on 16 vCPUs (AMD EPYC, Intel Xeon).", "HSE06 levels in VASP, 4 runs (100 to 103 atoms): 395 to 549 s each on 16 vCPUs (AMD EPYC, Intel Xeon).", "r²SCAN optical spectrum in VASP, 4 runs (100 to 103 atoms): 924 to 1,313 s each on 16 vCPUs (AMD EPYC, Intel Xeon)."]}